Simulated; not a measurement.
{"material": "amorphous Ga₂₉In₂₉Si₂₉Zn₁₃ oxide", "nominal_atomic_percent": {"Ga": 11.24, "In": 11.24, "O": 61.24, "Si": 11.24, "Zn": 5.04}, "how_its_cells_were_made": "The learned potential PET-MAD-S 1.6 cooled 6 melts of about 98 atoms (starting temperature 3600 to 4300 K) at 79 to 94 K/ps, with its pressure corrected to DFT's, to 45% of their starting temperature, and then to 300 K in a few ps. VASP, in r²SCAN+rVV10 without spin, then relaxed each glass's atoms and volume at 0 K. Springs kept the hot anions from pairing. So fast a quench leaves more disorder than a real glass has, and the composition may really crystallise or unmix.", "cell": "Number 2 of 6. One cell's values scatter about the glass's.", "atoms_in_the_cell": {"Ga": 11, "In": 11, "O": 60, "Si": 11, "Zn": 5}, "structure": {"method": "A learned potential's quench, last relaxed in r²SCAN+rVV10 by our DFT code.", "cubic_cell_side_angstrom": 10.695, "positions_angstrom": {"Ga": [[1.3, 0.44, 7.58], [9.23, 4.68, 5.74], [8.25, 5.76, 3.19], [5.23, 5.23, 2.22], [10.54, 1.37, 5.35], [4.36, 8.14, 0.38], [3.52, 8.19, 3.94], [1.61, 9.47, 1.71], [4.68, 10.57, 1.99], [5.44, 0.9, 7.86], [0.27, 3.35, 8.84]], "In": [[6.75, 8.14, 2.53], [5.59, 10.04, 5.22], [2.68, 1.0, 10.19], [1.81, 5.85, 3.08], [5.85, 3.04, 5.05], [7.31, 0.13, 0.58], [2.3, 4.69, 0.18], [3.57, 3.2, 7.61], [1.22, 6.08, 7.54], [9.73, 6.26, 0.57], [9.1, 0.35, 8.65]], "O": [[3.7, 4.62, 9.11], [3.36, 4.95, 2.01], [10.28, 0.46, 6.92], [8.39, 6.33, 5.16], [9.02, 4.17, 3.93], [7.84, 7.88, 7.28], [0.25, 10.11, 9.09], [7.71, 3.62, 6.34], [3.61, 0.88, 3.4], [4.75, 8.1, 9.19], [3.65, 6.6, 7.44], [2.09, 4.37, 6.62], [8.18, 5.67, 9.92], [1.5, 7.99, 8.29], [9.93, 5.39, 7.27], [5.83, 6.96, 6.08], [9.19, 1.04, 0.12], [1.06, 0.51, 0.86], [0.97, 8.43, 0.37], [8.68, 7.23, 2.15], [5.84, 5.96, 9.02], [5.13, 7.02, 1.6], [5.19, 3.56, 3.23], [3.25, 6.67, 10.32], [6.63, 1.02, 4.59], [7.26, 1.36, 7.71], [4.55, 1.79, 9.2], [3.13, 2.67, 0.7], [6.47, 5.99, 3.4], [9.28, 0.74, 4.31], [5.38, 9.86, 7.25], [1.7, 0.98, 5.53], [5.63, 1.22, 1.21], [0.71, 5.46, 1.4], [3.25, 9.6, 5.2], [9.34, 2.67, 8.32], [7.82, 2.2, 2.66], [10.64, 3.19, 5.68], [5.97, 4.44, 0.53], [9.91, 7.58, 9.55], [8.67, 4.53, 1.57], [3.59, 6.56, 4.78], [2.28, 7.87, 2.7], [0.45, 2.8, 10.57], [1.33, 10.23, 3.38], [0.89, 5.0, 9.28], [4.71, 1.86, 6.42], [10.32, 2.37, 2.23], [1.67, 2.18, 8.3], [4.8, 4.52, 6.22], [4.99, 9.21, 3.37], [7.7, 10.25, 2.57], [3.33, 9.82, 0.87], [7.58, 9.93, 9.43], [2.83, 10.55, 8.36], [0.68, 5.59, 4.88], [5.86, 9.31, 0.9], [6.9, 3.6, 8.95], [7.19, 8.68, 4.77], [2.06, 3.56, 3.98]], "Si": [[2.46, 0.12, 4.34], [7.37, 7.43, 5.79], [0.51, 8.56, 9.52], [7.89, 0.82, 3.55], [4.49, 6.08, 6.06], [9.01, 3.29, 2.53], [10.57, 1.62, 0.79], [4.22, 6.25, 9.05], [7.81, 2.9, 7.81], [1.27, 4.09, 5.23], [6.75, 4.93, 9.88]], "Zn": [[6.49, 8.67, 8.5], [5.06, 2.76, 0.22], [8.82, 6.59, 8.3], [3.4, 2.89, 2.73], [3.42, 8.82, 7.96]]}}, "density": {"method": "The volume that VASP's r²SCAN+rVV10 gave after the learned potential's quench.", "known_error": "It was 4% from the measured density (root mean square) in 45 oxide glasses and dense films.", "g_per_cm3": 4.92}, "thermal_conductivity": {"method": "Calculated by the harmonic theory of Allen and Feldman, in r²SCAN+rVV10 without spin, by our plane-wave PAW DFT code. That relaxed the cell's atoms again at its volume, to 0.003 eV/Å, and found its force constants by perturbation theory, at 500 eV and Γ. They were interpolated to 4×4×4 wavevectors, with the long-ranged forces of the Born charges. A mode's diffusivity sums its couplings to the others by the heat flux, and we gave that sum's delta function a Gaussian's standard deviation of 1.2 meV, which is four spacings of the lower half of the modes. The modes have Bose–Einstein statistics, and the structure is frozen at every temperature. Anharmonicity, the long free paths of sound waves, any electrons' heat and a film's interfaces are left out.", "known_error": "It usually reads low, and it failed its check on films. For about 55 bulk oxide glasses at room temperature, it gave a median 0.8 of the measured value, and 0.65 to 1.1 for eight in ten. About a quarter of those were measured as diffusivities, which we multiplied by our own heat capacities. For 19 oxide and nitride films the median was 0.8 too, but that range was 0.5 to 1.6, and it predicted the changes between one laboratory's films no better than assuming none. In–Zn and In–Ga–Zn oxides read 0.45 to 0.75, and no oxide of Hf or Zr could be checked. Other temperatures are nearly unchecked, and the cold values can be much lower still, as Si₃N₄'s was at 100 K.", "at_300_k_w_per_m_k": 0.702, "along_x_y_and_z_at_300_k_w_per_m_k": [0.711, 0.695, 0.7], "by_temperature_w_per_m_k": {"100 K": 0.403, "150 K": 0.527, "200 K": 0.608, "250 K": 0.663, "300 K": 0.702, "400 K": 0.751, "500 K": 0.78, "600 K": 0.797}}, "dielectric_response": {"method": "Perturbation theory in r²SCAN+rVV10 by our DFT code, on a shifted 2×2×2 mesh, with the ions' part from the harmonic modes at Γ. One soft mode can dominate that part in a cell.", "known_error": "These weren't themselves checked against measurements. In 356 oxide cells both constants were a median 2% above those of a method in VASP, whose static constant erred by about 25% against measured oxides. That one was 1.6 to 1.8 times too high for five of nine films with much La or Zr, and only 0.4 to 0.6 of the four highest measured constants, those of Nb₂O₅, SrTa₂O₆, LaLuO₃ and a bismuth borate.", "electronic_dielectric_constant": 3.38, "static_dielectric_constant": 11.1, "mean_born_charges_e": {"Ga": 2.92, "In": 3.23, "O": -1.91, "Si": 3.27, "Zn": 2.17}}, "run_times": ["r²SCAN+rVV10 relaxation, perturbation theory with a field and Allen–Feldman sums in our DFT code (98 atoms): 503 s on 16 vCPUs (AMD EPYC)."]}